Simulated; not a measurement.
{"formula": "Tl5Ag3(P2S6)2", "space_group": "C2/c", "property": "relaxed structure and formation energy", "method": {"name": "r²SCAN+rVV10", "program": "our DFT code", "known_error": "On compounds with a large volume per atom in our tests, it missed measured formation enthalpies by 0.06 eV per atom and volumes by 1.7% on average. Its competing phases and elements may have used any of our builds. Put on one zero, their energies agreed within 0.13 meV per atom in nine of ten, but about one magnetic run in fifty ended in another state."}, "notes": ["The values with spin–orbit coupling rest on a further run, with no atom moved. All the others leave it out. In our tests on six compounds, our DFT code and VASP differed by 0.01 eV per atom on average in the coupling's effect on the formation energy.", "The hull is built from a list of measured and predicted phases of these elements, in the same method. Most of those were relaxed by a learned potential and then loosely by DFT, which in a few left the potential's cell as it was.", "In our tests the cohesive energies of 22 transition metals missed by 0.4 eV per atom on average, and a compound carries its elements' errors in proportion.", "Without spin–orbit coupling, which lowers free atoms of Tl, Pb, Bi and Po, the cohesive energy is too high.", "A label such as Tl1 counts that element's sites, in the structure's order.", "Our list of phases has no other structure of this formula, so none was compared.", "r²SCAN+rVV10 puts Cu's and Ag's filled d levels too high, so such a compound's gap is typically 0.6 to 1.1 eV too narrow, and can close.", "With spin–orbit coupling a gap in r²SCAN+rVV10 is usually too narrow, so it needn't be nearer the real one than the gap without."], "caution": "Some of these results are doubtful; see the notes after them.", "values": {"formation_energy_eV_per_atom": -0.421, "energy_above_hull_meV_per_atom": 0, "cohesive_energy_eV_per_atom": 3.44, "band_gap_eV": 1.93, "gap_is_direct": false, "least_direct_gap_eV": 1.97, "density_g_per_cm3": 5.37, "volume_Å3_per_atom": 23.9, "magnetic_order": "none", "formation_energy_with_spin_orbit_eV_per_atom": -0.387, "band_gap_with_spin_orbit_eV": 1.82, "least_direct_gap_with_spin_orbit_eV": 1.85, "dimensions_of_bonding": 3, "is_polar": false, "nearest_neighbours_Å": {"P–S": 2.02, "Ag–S": 2.51, "Tl–S": 3.11}, "neighbours": {"Tl1": "6 S (2 at 3.21, 2 at 3.24 and 2 at 3.61 Å) and 1 Ag at 3.56 Å [4 more S at 3.86 to 3.93 Å]", "Tl2": "8 S at 3.11 to 3.51 Å", "Tl3": "7 S at 3.11 to 3.59 Å and 2 Ag at 3.70 and 3.73 Å [1 more S at 3.83 Å]", "Ag1": "4 S (2 at 2.51 and 2 at 2.57 Å), 2 Ag at 3.46 Å and 1 Tl at 3.56 Å [AgS₄ tetrahedron, angles 104 to 123°]", "Ag2": "4 S at 2.52 to 2.76 Å, 1 Ag at 3.46 Å and 3 Tl (1 at 3.70, 1 at 3.73 and 1 at 3.82 Å)", "P1 and P2": "3 S at 2.02 to 2.04 Å and 1 P at 2.28 to 2.30 Å", "S1, S2 and S4": "1 P at 2.02 to 2.03 Å, 1 Ag at 2.51 to 2.64 Å (P–S–Ag 97 to 102°) and 3 Tl at 3.16 to 3.61 Å", "S3": "1 P at 2.04 Å, 2 Ag at 2.57 and 2.76 Å and 3 Tl (1 at 3.21, 1 at 3.36 and 1 at 3.56 Å)", "S5": "1 P at 2.02 Å, 1 Ag at 2.57 Å (P–S–Ag 98°) and 2 Tl at 3.19 and 3.23 Å", "S6": "1 P at 2.03 Å and 4 Tl (2 at 3.11, 1 at 3.14 and 1 at 3.16 Å)"}, "shortest_distances_of_other_pairs_Å": {"Tl–P": 3.84}, "lowest_mixture_of_other_formulas": [{"formula": "TlAgPS3", "space_group": "P2_1/c", "share_of_atoms": 0.75, "formation_energy_eV_per_atom": -0.395, "structure_is_by_analogy": true}, {"formula": "Tl4P2S6", "space_group": "Pbca", "share_of_atoms": 0.25, "formation_energy_eV_per_atom": -0.497, "structure_is_from": "the Materials Project"}], "energy_above_that_mixture_meV_per_atom": -1}, "structure": {"cell": {"a": 25.682, "b": 7.37, "c": 12.884, "beta": 109.79}, "sites": [["Tl", "4e", 0, 0.0029, 0.25], ["Tl", "8f", 0.1579, 0.1053, 0.6157], ["Tl", "8f", 0.1601, 0.3714, 0.2689], ["Ag", "4e", 0, 0.5199, 0.25], ["Ag", "8f", 0.117, 0.344, 0.9624], ["P", "8f", 0.015, 0.352, 0.5074], ["P", "8f", 0.2393, 0.1584, 0.9244], ["S", "8f", 0.0526, 0.1906, 0.0458], ["S", "8f", 0.063, 0.3176, 0.668], ["S", "8f", 0.0628, 0.3282, 0.4096], ["S", "8f", 0.1604, 0.0689, 0.8887], ["S", "8f", 0.2042, 0.4563, 0.5305], ["S", "8f", 0.2464, 0.3183, 0.8013]], "relaxed_in": "r²SCAN+rVV10", "before_relaxation": {"source": "a calculated one from the Materials Project", "space_group": "C2/c", "cell": {"a": 26.066, "b": 7.589, "c": 13.177, "beta": 109.74}, "sites": [["Tl", "4e", 0, 0.0016, 0.25], ["Tl", "8f", 0.1578, 0.1079, 0.6153], ["Tl", "8f", 0.1616, 0.3717, 0.2725], ["Ag", "4e", 0, 0.5154, 0.25], ["Ag", "8f", 0.118, 0.3473, 0.9652], ["P", "8f", 0.0146, 0.3551, 0.5077], ["P", "8f", 0.2391, 0.162, 0.9248], ["S", "8f", 0.0525, 0.1977, 0.0448], ["S", "8f", 0.0616, 0.3199, 0.666], ["S", "8f", 0.0618, 0.3295, 0.4111], ["S", "8f", 0.161, 0.0759, 0.8895], ["S", "8f", 0.2055, 0.4619, 0.5329], ["S", "8f", 0.2463, 0.3178, 0.8035]]}}, "notes_on_the_results": {"notes": ["DFT reaches this structure both by itself and after a learned potential has taken the relaxation's first steps. No distortion of lower symmetry was looked for, except any that an order of spins or orbitals brings, so the crystal may be unstable against one.", "Through its 6 S, Tl1 shares edges with 4 Tl, 2 Ag and 2 P, and corners with 4 Tl (Tl–S–Tl 102 to 140°), 4 Ag and 2 P. Through its 8 S, Tl2 shares faces with 2 Tl, edges with 3 Tl, 2 Ag and 2 P, and corners with 5 Tl, 3 Ag and 4 P. Through its 7 S, Tl3 shares faces with 2 Tl, edges with 3 Tl and 2 Ag, and corners with 3 Tl, 2 Ag and 7 P. Through its 4 S, Ag1 shares edges with 4 Tl, and corners with 4 Tl, 2 Ag (Ag–S–Ag 81°) and 4 P. Through its 4 S, Ag2 shares edges with 3 Tl, and corners with 5 Tl, 1 Ag (Ag–S–Ag 81°) and 4 P. Through its 3 S, P1 shares edges with 2 Tl, and corners with 5 Tl and 4 Ag. Through its 3 S, P2 shares an edge with 1 Tl, and corners with 7 Tl and 2 Ag.", "The formation energy is relative to hcp Tl, fcc Ag, black P (measured enthalpies usually start from red P or else from white P, which lies higher) and orthorhombic S₈.", "The relaxed crystal is itself among the listed phases, one from the Materials Project, and the Materials Project or the COD lists a sample in its space group.", "No moments survive from a start with parallel spins.", "The band gap is indirect, from the zone-boundary point k = (0.5, 0.5, 0) to Γ. The least direct gap lies at Γ. Here k is in the reciprocal axes of the conventional cell.", "Its band edges weren't searched for again with spin–orbit coupling, so its gap with that may be too wide."]}, "run_times": {"relaxation_and_ground_state": ["The learned potential PET-MAD, first guess at the structure, which DFT may not use (48 atoms): 13 s on 4 vCPUs (AMD EPYC).", "Our DFT code, r²SCAN+rVV10 single point, 2 runs (48 atoms, 9 k-points): 19 s (spin-polarised) and 30 s on 16 vCPUs (AMD EPYC).", "Our DFT code, r²SCAN+rVV10 single point (48 atoms, 9 k-points, spin-polarised): 3 s on one H100 GPU.", "Our DFT code, r²SCAN+rVV10 relaxation, 2 runs (48 atoms, 9 k-points): 60 s (5 steps) and 67 s (9 steps) on 4 vCPUs.", "Our DFT code, r²SCAN+rVV10 relaxation (48 atoms, 36 k-points, 2 steps): 28 s on 16 vCPUs (AMD EPYC).", "Our DFT code, r²SCAN+rVV10 single point with band energies (48 atoms, 9 k-points, bands at 46 k-points): 33 s on 16 vCPUs (AMD EPYC).", "Our DFT code, r²SCAN+rVV10 single point with band energies (48 atoms, 9 k-points, bands at 51 k-points): 4 s on one H100 GPU.", "Our DFT code, r²SCAN+rVV10+SOC single point with band energies (48 atoms, 9 k-points, bands at 11 k-points): 63 s on 16 vCPUs (AMD EPYC).", "Together these used 55 vCPU-minutes and 7 s of an H100."]}}